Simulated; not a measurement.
{"formula": "Ni2TiSn", "space_group": "Fm-3m", "property": "relaxed structure and ground state", "method": {"name": "HSEsol", "program": "dft", "in_general": "The crystal is relaxed with density functional theory in a plane-wave PAW code, using HSEsol, a hybrid of PBEsol with a quarter of exact exchange at short range, with spin. DFT starts from a learned potential's guess (PET-MAD or PET-OMat) where that lies near the starting structure, and from the starting structure too where the guess goes far. A few collinear magnetic orders are tried wherever a moment survives, and the relaxation keeps the starting symmetry unless such an order lowers it. All this is at 0 K, for perfectly ordered crystals, without zero-point energy, spin–orbit coupling, a Hubbard U or long-range dispersion forces. Here r²SCAN relaxes each crystal first and searches its magnetic orders. HSEsol then relaxes it again on a coarser k-mesh, and its energy is corrected to the usual mesh by the change that r²SCAN shows between the two. In HSE06, where we tested it, that leaves an error of about 2 meV per atom in an insulator, and up to 20 in a metal. Where both functionals give a crystal no moments and a gap of over 0.15 eV, and r²SCAN shows that the coarser mesh displaces its structure, that is corrected in the same way.", "caveats": ["Elemental Ni's magnetic order and energy are in doubt, since its d orbitals have several states. In our tests in HSE06, a ferromagnet of lower symmetry lay 0.05 eV per atom below the cubic one that was compared.", "HSEsol keeps HSE06's screening length, which HSE06's authors chose partly by its agreement with 13 solids' measured band gaps."]}, "notes": ["HSEsol began from r²SCAN's result, and ran on a coarser k-mesh. Its energy is corrected to the usual mesh by the change that r²SCAN shows between the two, which in a metal leaves it uncertain by 5 to 20 meV per atom.", "Elemental Ni's magnetic order and energy are in doubt, since its d orbitals have several states. In our tests in HSE06, a ferromagnet of lower symmetry lay 0.05 eV per atom below the cubic one that was compared."], "structure": {"cell": {"a": 5.999}, "sites": [["Ni", "8c", 0.25, 0.25, 0.25], ["Ti", "4a", 0, 0, 0], ["Sn", "4b", 0.5, 0.5, 0.5]], "relaxed_in": "HSEsol", "starting_structure": "a measured one from the Crystallography Open Database", "before_relaxation": {"space_group": "Fm-3m", "cell": {"a": 6.089}, "sites": [["Ni", "8c", 0.25, 0.25, 0.25], ["Ti", "4a", 0, 0, 0], ["Sn", "4b", 0.5, 0.5, 0.5]]}}, "values": {"volume_Å3_per_atom": 13.5, "density_g_per_cm3": 8.74, "formation_energy_eV_per_atom": -0.56, "band_gap_eV": 0.0, "magnetic_order": "none"}, "measured": ["Measured at an unlisted temperature: a = 6.089 Å (Jeitschko, Metallurgical Transactions 1, 3159, 1970; COD 1538588). The relaxed volume is 4.4% smaller."], "notes_on_the_results": {"notes": ["Relaxed Ni₂TiSn: space group Fm-3m, 4 atoms in the primitive cell, 13.50 Å³ per atom, 8.74 g/cm³", "Neighbours: Ni has 4 Ti at 2.60 Å, 4 Sn at 2.60 Å and 6 Ni at 3.00 Å. Ti has 8 Ni at 2.60 Å and 6 Sn at 3.00 Å. Sn has 8 Ni at 2.60 Å and 6 Ti at 3.00 Å.", "Formation energy: −0.560 eV per atom, from ferromagnetic fcc Ni (space group Fm-3m), ω-Ti (space group P6/mmm, ferrimagnetic in the lowest state that our search found in HSEsol, unlike the real metal; HSEsol puts this form 27 meV per atom lower than hcp Ti) and grey Sn (space group Fd-3m).", "Magnetism: no moments. No lower state with moments came from a search in r²SCAN, or from a start with high spins in HSEsol.", "r²SCAN had relaxed the crystal to 13.95 Å³ per atom.", "Band gap (HSEsol): none, so it is a metal."]}, "run_times": {"this_calculation": ["r²SCAN single point, 9 runs: from 4 s (4 atoms, 8×8×8 k-mesh, light settings) to 10 s (8 atoms, 256 k-points, spin-polarised, light settings) on 4 vCPUs (Intel Xeon), summing to 54 s.", "r²SCAN relaxation, 2 runs (4 atoms): 6 s (9×9×9 k-mesh, 5 steps) and 12 s (16×16×16 k-mesh, 3 steps) on 4 vCPUs (Intel Xeon).", "HSEsol single point, 3 runs (4 atoms, 7×7×7 k-mesh): from 21 s to 69 s (spin-polarised) on 16 vCPUs, summing to 2.0 min.", "HSEsol relaxation (4 atoms, 7×7×7 k-mesh, 5 steps): 79 s on 16 vCPUs (Intel Xeon).", "Together these used 59 vCPU-minutes."]}}